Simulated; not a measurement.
{"formula": "ZnGeSe2", "space_group": "R3m", "property": "effective masses", "method": {"name": "r²SCAN+rVV10 without spin–orbit coupling or phonons, as the bare bands' conductivity masses, averaged over each edge's carriers at 300 K", "program": "The DFT code and BoltzTraP2 26.3.1", "known_error": "In our tests against HSE06 with spin–orbit coupling, r²SCAN's mean masses were 8% off for the electrons of 12 semiconductors and 13% off for the holes of nine, which were mostly too light."}, "notes": ["A carrier's mass is the harmonic mean over directions.", "The distance to the next band is the least at one k-point, among the states within 0.1 eV of the edge.", "Coordinates of k are in the reciprocal axes of the conventional cell.", "The remaining notes are on the crystal's structure and ground state.", "The gap in r²SCAN+rVV10 is typically 20 to 30% too narrow, by our tests."], "caution": "Some of these results are doubtful; see the notes after them.", "values": {"electron_mass_mₑ": 0.29, "electron_masses_by_direction_mₑ": {"in the ab plane": 0.34, "along c": 0.24}, "electron_density_of_states_mass_mₑ": 1.8, "effective_density_of_conduction_states_at_300_K_per_cm3": 6e+19, "conduction_bottom_at": "zone-boundary point k = (0, 0.5, 1)", "distance_to_the_next_conduction_band_eV": 1.06, "hole_mass_mₑ": 0.68, "hole_masses_by_direction_mₑ": {"in the ab plane": 0.72, "along c": 0.62}, "hole_density_of_states_mass_mₑ": 2.2, "effective_density_of_valence_states_at_300_K_per_cm3": 8e+19, "valence_top_at": "near k = (0.06, 0.06, 1.5)", "distance_to_the_next_valence_band_eV": 0.63}, "structure": {"cell": {"a": 3.924, "c": 21.27}, "sites": [["Zn", "3a", 0, 0, 0], ["Ge", "3a", 0, 0, 0.1532], ["Se", "3a", 0, 0, 0.3745], ["Se", "3a", 0, 0, 0.8827]], "relaxed_in": "r²SCAN+rVV10", "starting_structure": "a calculated one from the Alexandria database"}, "ground_state": {"method": "r²SCAN+rVV10", "program": "dft", "energy_above_hull_meV_per_atom": 102, "magnetic_order": "none"}, "notes_on_the_results": {"notes": ["HSE06 puts the conduction bottom at zone-boundary point k = (0, 0, 1.5), so the electrons' masses may differ from these."]}, "run_times": {"this_property": ["r²SCAN+rVV10 single point with band energies, 7 runs (4 atoms, 108 k-points): from 6 s (bands at 1 k-point) to 22 s (bands at 320 k-points) on 4 vCPUs (AMD EPYC), summing to 93 s.", "BoltzTraP2, band interpolation and Boltzmann transport (4 atoms, 2 bands, 797 irreducible k-points): 37 s on 4 vCPUs (AMD EPYC).", "Together these used 8.7 vCPU-minutes."]}}